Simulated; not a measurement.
{"formula": "NiPt3", "space_group": "Cmmm", "property": "surface energy and work function", "of": {"face": "(1 1 0)", "terminations": ["2 Pt, with NiPt at 2.22 Å beneath it as cut", "NiPt, with 2 Pt at 2.22 Å beneath it as cut"]}, "method": {"name": "r²SCAN on a slab", "program": "dft", "known_error": "In our r²SCAN tests on four faces of Fe and Ni, work functions were 0.25 to 1.0 eV too low, and Fe's mean surface energy matched measurement; other magnets' are untested."}, "notes": ["The slab was started in the crystal's magnetic order, and no other was tried at the face.", "The surface stress is rough: in our test on one face of a metal, it went from 0.8 to 1.9 N/m with the mesh and the thickness.", "The moments are sizes, for each element's outermost atoms, however deep those lie. Each is within a sphere whose radius is about 0.4 of its atom's shortest bond, so a change in that bond at the face changes the value by that alone.", "The cut breaks 23.1 Ni–Pt (2.72 to 2.73 Å) and 23.1 Pt–Pt (2.72 to 2.73 Å) bonds per nm², for the two new faces together.", "The slab's two sides differ, so its energy and stress are their means, and any pair of numbers is in the order of the terminations.", "The slab is bare and stoichiometric. A learned potential (PET-OMat) chose its cut and starting positions, from which r²SCAN relaxed it, with its middle held. A reconstruction may have been missed, and no other thickness was tried.", "The values leave out spin–orbit coupling.", "The remaining notes are on the crystal's structure and ground state.", "r²SCAN can give a metal moments that are too large, or that the real one lacks, and can choose the wrong order."], "structure": {"cell": {"a": 5.435, "b": 7.715, "c": 2.751}, "sites": [["Ni", "2a", 0, 0, 0], ["Pt", "2b", 0.5, 0, 0], ["Pt", "4f", 0.25, 0.25, 0.5]], "relaxed_in": "r²SCAN", "starting_structure": "a calculated one from the Alexandria database", "slab": {"atoms": 12, "thickness_A": 13.3, "surface_cell": {"a": 2.75, "b": 4.72, "gamma": 90.0}}}, "values": {"mean_surface_energy_J_per_m2": 1.73, "work_function_eV": [5.43, 5.25], "mean_tensile_surface_stress_averaged_over_directions_N_per_m": 3.6, "outer_atoms_move_out_from_slab_middle_A": [{"Pt": -0.04}, {"Pt": 0.03, "Ni": -0.05}], "moment_within_spheres_of_topmost_atoms_μB": [{"Ni": 1.25}, {"Ni": 1.22}], "their_moment_within_spheres_in_the_crystal_μB": [{"Ni": 1.13}, {"Ni": 1.13}]}, "ground_state": {"method": "r²SCAN", "program": "dft", "energy_above_hull_meV_per_atom": 10, "magnetic_order": "ferromagnetic"}, "notes_on_the_results": {"notes": ["The remaining notes are on the crystal's structure and ground state.", "Another structure of this formula, one built by analogy with a form of CoPt₃, in space group R-3m, lies 7 meV per atom below the crystal."]}, "run_times": {"this_property": ["The learned potential PET-OMat, first guess at the structure, which DFT may not use (4 atoms): 8 s on 4 vCPUs (AMD EPYC).", "The learned potential PET-OMat, screening and relaxations of candidate slabs, 4 runs (at most 96 atoms): from 27 s (1 face) to 2.3 min (13 faces) on 16 vCPUs (AMD EPYC), summing to 4.0 min.", "r²SCAN relaxation in a fixed cell, 4 runs (spin-polarised, cell with vacuum): from 46 s (12 atoms, 98 k-points, 4 steps) to 94 s (12 atoms, 112 k-points, 5 steps) on 16 vCPUs (AMD EPYC), summing to 4.3 min.", "r²SCAN single point, 8 runs (spin-polarised): from 23 s (4 atoms, 3,456 k-points) to 99 s (32 atoms, 70 k-points, cell with vacuum) on 16 vCPUs (AMD EPYC), summing to 7.1 min.", "Together these used 4.1 vCPU-hours.", "These runs were for 4 cuts of its faces together."]}}